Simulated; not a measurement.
{"series": "the O 1s line of O that is bonded to two Al and one Ru at an interface, from that of the amorphous Al₂O₃ there, by the stack", "what_changes": "the stack, and the atom's own place and strain", "about": "These values are gathered from the members' own records, and the series may have further members that aren't given here. A pair of members is compared in the methods that have both. The methods disagree on it if two put it in opposite orders, each by more than any stated margin, and it's otherwise too close to tell if one is within that margin. Signs are counted likewise. A percentage is null where the mean size is within the margin. Agreement between methods doesn't show that they're right.", "quantities": [{"quantity": "its shift, in eV", "methods_and_checks": ["XPS binding energies by ΔSCF in VASP 6.6.1, with plane waves to 420 eV and PAW potentials, in the meta-GGA r²SCAN, the meta-GGA LAK and the GGA PBEsol, each self-consistent. A binding energy is the total energy with one core electron taken from one atom, less the ground state's, with the atoms held. The valence electrons relax about the hole. The hole is spherical and has no spin, and the other core electrons are frozen, so there are no multiplets, spin–orbit splittings, satellites or widths. The structures were relaxed beforehand in our DFT code's r²SCAN. The runs have the one k-point (¼, ¼, 0), 0.2 eV of Gaussian smearing and no spin. The electron goes to the Fermi level, so the cell stays neutral. The hole's periodic images are removed by this study's own model of a Gaussian charge between grounded plates, with the oxide's calculated optical permittivity. The metal's electrons screen the hole, partly on its own atom, whose gain is counted in the bands within about 1 eV of the Fermi level. Holes are made only in the metal and within about 5.5 Å of it, since in so small a cell a further one and its images can pull the oxide's conduction band down to the Fermi level. Each binding energy is calculated as a difference from the same line in a gas, and put on an absolute scale by the measured O 1s at 539.9 eV in H₂O (as given in Huang, J. Chem. Theory Comput., 20, 7990, 2024). A shift uses no measured value. Against measurements, this study's HSE06 values (r²SCAN's at metals) were off on average by 0.32 eV (28.4%) in 55 shifts of atoms at interfaces or defects (with the right sign in 50 of the 51 of 0.3 eV or more), 0.33 eV (12.1%) in 16 shifts between layers (with the right sign in 16 of the 16 of 0.3 eV or more) and 0.42 eV (42% of a typical shift of 1 eV) in 38 lines counted from another element's or from a metal's Fermi level. Our marks are 25% with nine right signs in ten for each of the first two groups, and 0.5 eV for the third. By those, the first misses. Without GeO₂'s values, whose miss led us to change Ge's PAW file, the first group was 0.29 eV (26.6%) off, and the first misses. 49 more measured values have no calculated one. A measured peak's assignment to a bonding is itself often inferred, and some were measured on another shell, as Ga's and Ge's 3d. Of the shifts in the first two groups, O's 12 were 0.50 eV (32.1%) off. As a test of the frozen core, HSE06's shifts between gas molecules were set against all-electron ΔSCF in PySCF: O 1s was, on average over 15 shifts, 0.02 eV (1%) off. Each value is one atom's, in one small model, and atoms of one bonding differ by a few tenths of an eV in a glass. The core is frozen but for the hole."], "members": [{"member": "O103 in a stack of amorphous Al₂O₃ between Ru(0001) electrodes, 2.1 Å into the amorphous Al₂O₃ from the electrode's outer plane at interface 1", "note": "At a gate the oxide's mean line has the screening of up to three holes, which the metal screens unevenly, so it's uncertain by a few tenths of an eV.", "r²SCAN": -0.89, "LAK": -0.94, "PBEsol": -0.8}, {"member": "O205 in a stack of amorphous Al₂O₃ between Ru(0001) electrodes, 2.2 Å into the amorphous Al₂O₃ from the electrode's outer plane at interface 2", "note": "At a gate the oxide's mean line has the screening of up to three holes, which the metal screens unevenly, so it's uncertain by a few tenths of an eV.", "r²SCAN": -1.26, "LAK": -1.34, "PBEsol": -1.1}], "agreement": {"margin": 0.1, "all methods": {"on_each_member's_sign": {"agree": 2, "disagree": 0}, "on_each_pair's_order": {"agree": 1, "disagree": 0}}, "LAK against r²SCAN": {"on_each_member's_sign": {"agree": 2, "disagree": 0}, "on_each_pair's_order": {"agree": 1, "disagree": 0}, "mean_difference": -0.065, "mean_absolute_difference_as_percent_of_the_mean_size": 6.0, "mean_absolute_difference_in_changes_between_members_as_percent_of_their_mean_size": 8.1}, "PBEsol against r²SCAN": {"on_each_member's_sign": {"agree": 2, "disagree": 0}, "on_each_pair's_order": {"agree": 1, "disagree": 0}, "mean_difference": 0.125, "mean_absolute_difference_as_percent_of_the_mean_size": 11.6, "mean_absolute_difference_in_changes_between_members_as_percent_of_their_mean_size": 18.9}}}]}